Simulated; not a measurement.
{"formula": "LaAl4", "space_group": "I4/mmm", "property": "pair of antisites", "of": {"defect": "Al and La on each other's sites", "charge": 0}, "method": {"name": "r²SCAN supercell, relaxed in a fixed cell", "program": "dft", "known_error": "It wasn't checked against measurement; in our tests larger cells changed it by up to 0.52 eV, and may change it by more where the two atoms aren't neighbours or leave their sites."}, "notes": ["Two nearby atoms of unlike elements, from among Al and La, were exchanged in a supercell of 50 atoms that repeats every 9.8 Å, and all atoms were relaxed in the fixed cell.", "An element's sites are numbered in the order in which the structure lists them."], "values": {"energy_to_exchange_two_nearby_atoms_eV": 3.06}, "structure": {"cell": {"a": 4.366, "c": 11.133}, "sites": [["La", "2a", 0, 0, 0], ["Al", "4d", 0, 0.5, 0.25], ["Al", "4e", 0, 0, 0.3846]], "relaxed_in": "r²SCAN", "starting_structure": "a calculated one from the Materials Project"}, "ground_state": {"method": "r²SCAN", "program": "dft", "energy_above_hull_meV_per_atom": 5, "magnetic_order": "none"}, "notes_on_the_results": {"notes": ["The cheapest pair that stays exchanged is Al1–La (3.54 Å), whose exchange takes 3.06 eV.", "The mean distance to the atoms that were nearest to each site goes from 2.65 to 3.23 Å with La on Al1's site (4 Al, which end at 3.05 to 3.39 Å) and from 3.44 to 3.59 Å with Al on La's site (1 La and 15 Al, which end at 2.51 to 5.57 Å). Those atoms are each site's nearest before the swap, and needn't be so afterwards. The distances that shorten by 0.4 Å or more, to under 3.6 Å, are 1 Al–La from 5.11 to 3.22 Å, 1 Al–La from 4.62 to 3.29 Å, 1 Al–La from 4.28 to 3.33 Å, 1 Al–Al from 3.34 to 2.51 Å, 2 Al–Al from 3.09 to 2.64 Å, 1 Al–La from 5.62 to 3.55 Å and 12 more, which may include new bonds. In all, 4 Al and 1 La move by 1.2 to 2.2 Å.", "A learned potential (PET-OMat) finds that Al1–La (3.54 Å) goes back, so DFT started that pair from the undistorted crystal. Also relaxed: Al1–La (5.62 Å), 0.46 eV higher. Al2–La (3.34 Å) and Al2–La (4.28 Å) don't count, since on relaxing one of the two atoms goes back to its own site."]}, "run_times": {"this_property": ["The learned potential PET-OMat, relaxations of a supercell with an antisite pair, 2 runs (50 atoms, 2 defect positions): 45 to 65 s each on 16 vCPUs (AMD EPYC).", "r²SCAN relaxation in a fixed cell, 6 runs (50 atoms, 18 k-points): from 38 s (5 steps) to 3.6 min (31 steps) on 16 vCPUs (Intel Xeon), summing to 9.7 min.", "r²SCAN single point, 4 runs: from 13 s (5 atoms, 1,440 k-points) to 4.0 min (50 atoms, 144 k-points) on 16 vCPUs (Intel Xeon), summing to 9.4 min.", "r²SCAN single point (5 atoms, 180 k-points): 8 s on 4 vCPUs (Intel Xeon).", "Together these used 5.6 vCPU-hours.", "Its runs, timed or not, include those on the perfect crystal."]}}